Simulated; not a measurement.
{"formula": "KPbRhBr6", "space_group": "P-31c", "property": "relaxed structure and formation energy", "method": {"name": "r²SCAN+rVV10", "program": "dft"}, "notes": ["A learned potential took the relaxation's first steps, and DFT finished it. No distortion of lower symmetry was looked for, except any that an order of spins or orbitals brings, so the crystal may be unstable against one.", "The values with spin–orbit coupling rest on a further run, with no atom moved. All the others leave it out. In our tests on four compounds of Pb, formation energies lay 0.12 eV per atom below measured enthalpies on average without the coupling, and 0.03 below with it.", "The hull is built from a list of measured and predicted phases of these elements, in the same method. Most of those were relaxed by a learned potential and then loosely by DFT, which in a few left the potential's cell as it was.", "In our tests the cohesive energies of 22 transition metals missed by 0.4 eV per atom on average, and a compound carries its elements' errors in proportion.", "Without spin–orbit coupling, which lowers free atoms of Tl, Pb, Bi and Po, the cohesive energy is too high.", "The formation energy is relative to bcc K, fcc Pb, fcc Rh and solid Br₂.", "Our list of phases has no other structure of this formula, so none was compared.", "In our tests on compounds of Rh, Ir, Pd, Pt or Au with oxygen or a halogen, the gap in r²SCAN+rVV10 was typically 30 to 50% narrower than HSE06's, which may itself be too wide."], "values": {"formation_energy_eV_per_atom": -0.975, "energy_above_hull_meV_per_atom": 77, "cohesive_energy_eV_per_atom": 3.06, "band_gap_eV": 1.67, "gap_is_direct": false, "least_direct_gap_eV": 1.68, "density_g_per_cm3": 4.66, "volume_Å3_per_atom": 32.83, "magnetic_order": "none", "formation_energy_with_spin_orbit_eV_per_atom": -0.943, "band_gap_with_spin_orbit_eV": 1.59, "least_direct_gap_with_spin_orbit_eV": 1.59, "dimensions_of_bonding": 3, "is_polar": false, "nearest_neighbours_Å": {"Rh–Br": 2.5, "Pb–Br": 3.03, "K–Br": 3.21}, "neighbours": {"K": "6 Br at 3.21 Å [KBr₆ octahedron, angles 85 to 95°]", "Pb": "6 Br at 3.03 Å [PbBr₆ octahedron, angles 71 to 98°]", "Rh": "6 Br at 2.50 Å [RhBr₆ octahedron]", "Br": "1 Rh at 2.50 Å, 1 Pb at 3.03 Å and 1 K at 3.21 Å"}, "lowest_mixture_of_other_formulas": [{"formula": "KPb2Br5", "space_group": "P2_1/c", "share_of_atoms": 0.444, "formation_energy_eV_per_atom": -1.308, "structure_is_from": "the Materials Project"}, {"formula": "RhBr3", "space_group": "C2/m", "share_of_atoms": 0.37, "formation_energy_eV_per_atom": -0.563, "structure_is_from": "the Materials Project"}, {"formula": "K3RhBr6", "space_group": "P2_1/c", "share_of_atoms": 0.185, "formation_energy_eV_per_atom": -1.413, "structure_is_by_analogy": true}], "energy_above_that_mixture_meV_per_atom": 77}, "structure": {"cell": {"a": 7.323, "c": 12.723}, "sites": [["K", "2b", 0, 0, 0], ["Pb", "2c", "1/3", "2/3", 0.25], ["Rh", "2d", "2/3", "1/3", 0.25], ["Br", "12i", 0.0545, 0.3957, 0.6336]], "relaxed_in": "r²SCAN+rVV10", "before_relaxation": {"source": "a calculated one from the Alexandria database", "space_group": "P-31c", "cell": {"a": 7.416, "c": 13.496}, "sites": [["K", "2b", 0, 0, 0], ["Pb", "2c", "1/3", "2/3", 0.25], ["Rh", "2d", "2/3", "1/3", 0.25], ["Br", "12i", 0.0544, 0.3971, 0.6393]]}}, "notes_on_the_results": {"notes": ["Through its 6 Br, Pb shares edges with 3 Rh. Through its 6 Br, Rh shares edges with 3 Pb. That count leaves out K.", "No moments survive from a start with parallel spins.", "The band gap is indirect, from Γ to a point near k = (0.5, 0, 0.25). The least direct gap lies at a point near k = (0.44, −0.2, 0.24). Here k is in the reciprocal axes of the conventional cell."], "on_the_method": {"known_error": "On compounds with a large volume per atom in our tests, it missed measured formation enthalpies by 0.06 eV per atom and volumes by 1.7% on average. Its competing phases and elements may have used any of our builds. Put on one zero, their energies agreed within 0.13 meV per atom in nine of ten, but about one magnetic run in fifty ended in another state."}}, "run_times": {"relaxation_and_ground_state": ["The learned potential PET-MAD, first guess at the structure, which DFT may not use (18 atoms): 13 s on 4 vCPUs (Intel Xeon).", "r²SCAN+rVV10 single point, 2 runs (18 atoms): 11 s (75 k-points) and 12 s (32 k-points, spin-polarised) on 16 vCPUs.", "r²SCAN+rVV10 single point (18 atoms, 12 k-points): 10 s on 4 vCPUs (Intel Xeon).", "r²SCAN+rVV10 relaxation, 2 runs (18 atoms, 32 k-points): 5 s (2 steps) and 10 s (6 steps) on 16 vCPUs (Intel Xeon).", "r²SCAN+rVV10 single point with band energies, 3 runs (18 atoms, 32 k-points): from 9 s (bands at 48 k-points) to 14 s (bands at 33 k-points) on 16 vCPUs, summing to 34 s.", "r²SCAN+rVV10+SOC single point with band energies (18 atoms, 12 k-points, bands at 10 k-points): 22 s on 16 vCPUs (Intel Xeon).", "Together these used 27 vCPU-minutes."]}}